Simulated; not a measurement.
{"material": "amorphous Hf₅₃Sr₃₀Sc₁₇ oxide", "nominal_atomic_percent": {"Hf": 20.27, "O": 61.76, "Sc": 6.5, "Sr": 11.47}, "how_its_cells_were_made": "The learned potential PET-MAD-S 1.6 cooled 6 melts of about 99 atoms (starting temperature 4200 to 4400 K) at 93 to 97 K/ps, with its pressure corrected to DFT's, to 45% of their starting temperature, and then to 300 K in a few ps. VASP, in r²SCAN+rVV10 without spin, then relaxed each glass's atoms and volume at 0 K. Springs kept the hot anions from pairing. So fast a quench leaves more disorder than a real glass has, and the composition may really crystallise or unmix.", "cell": "Number 2 of 6. One cell's values scatter about the glass's.", "atoms_in_the_cell": {"Hf": 20, "O": 61, "Sc": 6, "Sr": 12}, "structure": {"method": "A learned potential's quench, last relaxed in r²SCAN+rVV10 by our DFT code.", "cubic_cell_side_angstrom": 11.236, "positions_angstrom": {"Hf": [[4.18, 9.74, 1.86], [1.51, 10.56, 4.63], [9.67, 6.65, 8.31], [10.59, 0.32, 10.1], [4.23, 7.44, 9.62], [9.79, 9.06, 6.27], [10.85, 4.1, 9.93], [7.69, 1.03, 8.85], [5.44, 6.16, 6.45], [7.73, 0.03, 1.52], [4.34, 0.56, 4.6], [1.41, 2.43, 6.75], [10.35, 9.91, 1.66], [7.25, 5.18, 9.8], [8.84, 5.69, 4.89], [3.92, 8.45, 4.77], [2.89, 4.48, 0.88], [2.16, 2.09, 9.94], [5.16, 6.74, 1.3], [8.31, 2.72, 0.16]], "O": [[6.87, 6.78, 2.21], [9.83, 5.44, 6.58], [7.68, 2.07, 1.96], [7.37, 4.47, 0.54], [1.06, 0.39, 9.02], [6.94, 3.02, 9.74], [9.81, 5.28, 3.18], [1.54, 5.26, 2.29], [7.34, 0.81, 10.85], [3.26, 6.33, 0.05], [4.98, 8.58, 0.29], [9.53, 7.69, 4.82], [2.42, 9.54, 1.02], [8.1, 10.04, 5.81], [2.98, 2.69, 1.93], [6.96, 6.13, 4.97], [3.66, 3.39, 10.51], [3.98, 6.06, 8.15], [8.82, 10.62, 3.08], [11.2, 9.79, 10.96], [8.25, 3.65, 5.09], [3.61, 6.56, 5.44], [7.68, 2.18, 7.2], [2.28, 1.29, 5.19], [5.75, 10.96, 1.51], [10.84, 8.0, 1.88], [9.85, 4.08, 0.5], [10.67, 2.28, 6.41], [11.02, 7.81, 7.34], [5.19, 1.11, 6.31], [8.42, 8.2, 7.68], [3.52, 0.55, 10.38], [5.5, 8.44, 8.53], [8.5, 6.8, 10.02], [5.37, 2.18, 3.89], [9.14, 4.6, 8.83], [3.03, 0.01, 3.01], [5.16, 4.19, 5.93], [1.79, 4.15, 6.03], [4.58, 4.92, 2.03], [11.1, 10.48, 5.71], [2.99, 2.01, 8.03], [1.09, 1.05, 0.18], [5.66, 8.2, 5.86], [5.14, 10.04, 3.91], [4.26, 7.91, 2.79], [3.32, 10.18, 5.76], [6.42, 10.89, 8.38], [9.16, 10.9, 8.88], [6.61, 5.42, 7.93], [9.66, 2.21, 9.8], [5.78, 6.31, 10.57], [0.36, 10.91, 2.97], [0.05, 6.04, 9.5], [2.65, 8.69, 9.47], [9.67, 0.54, 0.74], [0.85, 3.25, 8.66], [1.92, 8.66, 4.31], [0.18, 2.44, 2.98], [8.42, 9.32, 0.98], [1.13, 3.77, 0.03]], "Sc": [[6.8, 9.32, 7.13], [11.15, 4.08, 2.06], [9.21, 3.44, 6.98], [1.56, 1.27, 2.11], [6.35, 2.61, 5.66], [2.05, 10.37, 10.53]], "Sr": [[1.73, 6.2, 7.32], [7.24, 9.02, 10.17], [6.77, 4.22, 2.89], [5.03, 1.86, 0.66], [1.15, 7.53, 0.04], [3.33, 4.07, 4.17], [9.8, 1.18, 4.36], [4.76, 3.6, 8.36], [3.97, 10.95, 8.02], [0.52, 6.92, 3.74], [8.94, 6.63, 1.16], [7.29, 8.69, 3.83]]}}, "density": {"method": "The volume that VASP's r²SCAN+rVV10 gave after the learned potential's quench.", "known_error": "It was 4% from the measured density (root mean square) in 45 oxide glasses and dense films.", "g_per_cm3": 6.87}, "thermal_conductivity": {"method": "Calculated by the harmonic theory of Allen and Feldman, in r²SCAN+rVV10 without spin, by our plane-wave PAW DFT code. That relaxed the cell's atoms again at its volume, to 0.003 eV/Å, and found its force constants by perturbation theory, at 500 eV and Γ. They were interpolated to 4×4×4 wavevectors, with the long-ranged forces of the Born charges. A mode's diffusivity sums its couplings to the others by the heat flux, and we gave that sum's delta function a Gaussian's standard deviation of 1 meV, which is four spacings of the lower half of the modes. The modes have Bose–Einstein statistics, and the structure is frozen at every temperature. Anharmonicity, the long free paths of sound waves, any electrons' heat and a film's interfaces are left out.", "known_error": "It usually reads low, and it failed its check on films. For about 55 bulk oxide glasses at room temperature, it gave a median 0.8 of the measured value, and 0.65 to 1.1 for eight in ten. About a quarter of those were measured as diffusivities, which we multiplied by our own heat capacities. For 19 oxide and nitride films the median was 0.8 too, but that range was 0.5 to 1.6, and it predicted the changes between one laboratory's films no better than assuming none. In–Zn and In–Ga–Zn oxides read 0.45 to 0.75, and no oxide of Hf or Zr could be checked. Other temperatures are nearly unchecked, and the cold values can be much lower still, as Si₃N₄'s was at 100 K.", "at_300_k_w_per_m_k": 0.701, "along_x_y_and_z_at_300_k_w_per_m_k": [0.712, 0.718, 0.673], "by_temperature_w_per_m_k": {"100 K": 0.377, "150 K": 0.501, "200 K": 0.592, "250 K": 0.656, "300 K": 0.701, "400 K": 0.756, "500 K": 0.787, "600 K": 0.805}}, "dielectric_response": {"method": "Perturbation theory in r²SCAN+rVV10 by our DFT code, on a shifted 2×2×2 mesh, with the ions' part from the harmonic modes at Γ. One soft mode can dominate that part in a cell.", "known_error": "These weren't themselves checked against measurements. In 356 oxide cells both constants were a median 2% above those of a method in VASP, whose static constant erred by about 25% against measured oxides. That one was 1.6 to 1.8 times too high for five of nine films with much La or Zr, and only 0.4 to 0.6 of the four highest measured constants, those of Nb₂O₅, SrTa₂O₆, LaLuO₃ and a bismuth borate.", "electronic_dielectric_constant": 3.79, "static_dielectric_constant": 16.4, "mean_born_charges_e": {"Hf": 4.6, "O": -2.36, "Sc": 3.52, "Sr": 2.58}}, "run_times": ["r²SCAN+rVV10 relaxation, perturbation theory with a field and Allen–Feldman sums in our DFT code (99 atoms): 946 s on 16 vCPUs (AMD EPYC)."]}